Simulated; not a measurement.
{"formula": "Cu2MnCl6", "space_group": "P2_1/c", "property": "refractive index and optical absorption", "method": {"name": "r²SCAN+U by independent particles, moved to HSE06's gap, without excitons, local fields, phonons or spin–orbit coupling", "program": "dft", "known_error": "We have no test on magnets, and in our tests on 54 other crystals with direct gaps over 1.2 eV, it missed the refractive index measured below the gap by 3% on average."}, "notes": ["HSE06 can hold up moments and open a false gap in a compound that is really a metal, as many with one d electron or a mixed valence are.", "The onsets share the error of HSE06's gap. In our tests on 44 magnetic insulators of 3d metals, HSE06 missed the measured gap, mostly an edge of absorption, by 0.7 eV on average, and was usually too wide.", "Coordinates of k are in the reciprocal axes of the conventional cell.", "The remaining notes are on the crystal's structure and ground state.", "r²SCAN binds monovalent Cu in halides too weakly against divalent Cu and the metal, by 0.3 to 0.5 eV for each Cu atom in our tests against measurement. So it makes the real CuCl, CuBr and CuI unstable, and halides with less Cu too stable.", "r²SCAN+U can choose the wrong magnetic order, or give one to a crystal that really has none."], "caution": "Some of these results are doubtful; see the notes after them.", "values": {"refractive_index_at_long_wavelengths": 2.19, "electronic_permittivity": 4.79, "refractive_index_at_589_nm": 2.0, "refractive_index_at_589_nm_by_polarisation": {"at 32° from a": 1.52, "at 56° from c": 2.1, "along b": 2.31}, "birefringence_at_long_wavelengths": 0.469, "birefringence_at_589_nm": 0.789, "abbe_number": null, "onset_of_direct_absorption_at_1_per_μm_eV": 1.63, "onset_above_band_gap_eV": 0.05, "onset_of_direct_absorption_at_10_per_μm_eV": 1.83, "direct_absorption_at_589_nm_per_μm": 2.4, "efficiency_of_an_ideal_solar_cell_0.5_μm_thick_by_direct_absorption_percent": 28.1}, "structure": {"cell": {"a": 6.155, "b": 5.715, "c": 11.975, "beta": 113.7}, "sites": [["Cu", "4e", 0.3411, 0.0136, 0.8311], ["Mn", "2a", 0, 0, 0], ["Cl", "4e", 0.0475, 0.2425, 0.8431], ["Cl", "4e", 0.3152, 0.7662, -0.0215], ["Cl", "4e", 0.3643, 0.2325, 0.1808]], "relaxed_in": "r²SCAN+U (U = 1.7 eV on Mn)", "starting_structure": "a calculated one from the Alexandria database"}, "ground_state": {"method": "r²SCAN+U", "program": "dft", "energy_above_hull_meV_per_atom": 69, "magnetic_order": "antiferromagnetic"}, "notes_on_the_results": {"notes": ["Every transition is moved up by 1.30 eV, which makes the least direct gap 1.63 eV, as in HSE06. The band gap in HSE06 is 1.58 eV, and without phonons nothing is absorbed between the two.", "The transition across r²SCAN+U's least direct gap, at a point near k = (0.29, 0.33, −0.6), is forbidden or nearly so: its Kane energy 2|p|²/m is under 0.01 eV. No transition at that point up to 3.0 eV higher has a mean Kane energy of 1 eV.", "Some polarisation reaches 1 per μm at 1.63 eV, and at 1.72 eV all of them do, a spread of 0.09 eV. The first polarisation lies at 18° from c and the last at 53° from a, 78° apart.", "Up to 9 eV, the mean ε₂, smoothed by 0.1 eV, has peaks of 2.9 at 1.9 eV, 4.3 at 2.9 eV and 2.0 at 5.0 eV.", "Light of 589 nm lies above the direct gap, so the index there is the real part of a complex one, which we haven't tested and which can change fast with the wavelength. The mean index rises by 0.0006 from 656 to 486 nm, for an Abbe number of 1864.4, which doesn't count, since the crystal absorbs at or near those wavelengths.", "Sunlight (AM1.5G) offers 26.3 mA/cm² above the band gap of 1.58 eV, of which a film 500 nm thick on a mirror, with no reflection at its front, absorbs 24.0 by direct transitions. With only the radiative loss of a perfect absorber with that gap, a film's efficiency would be 28.1%. That is as uncertain as the absorption near the edge.", "The shift exceeds the gap that it corrects, so the strength of the absorption near the edge is uncertain. Where that absorption is strong, the index is uncertain too, even at long wavelengths. In a magnet one shift for all transitions is crude, and those within an ion's own shell, which colour many such crystals, are missing.", "The remaining notes are on the crystal's structure and ground state.", "The crystal's relaxation moved far from the starting structure.", "The crystal has moments on Cu, which has no U, and in our tests on such compounds so narrow a gap in r²SCAN+U was typically a seventh of HSE06's."]}, "run_times": {"this_property": ["HSE06 single point with band energies (18 atoms, 18 k-points, bands at 8 k-points, spin-polarised): 72 s on 16 vCPUs (Intel Xeon).", "r²SCAN+U single point with independent-particle optics (18 atoms, 120 k-points, 60-point k-mesh for the optics, 178 bands, k·p interpolation between the k-points, spin-polarised): 2.0 min on 16 vCPUs (Intel Xeon).", "r²SCAN+U single point with independent-particle optics (18 atoms, 120 k-points, 1 k-point for the optics, 33 empty bands, spin-polarised): 2.0 min on 16 vCPUs (Intel Xeon).", "Together these used 83 vCPU-minutes."]}}